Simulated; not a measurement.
{"fragment": "Hf(N(CH3)2)2", "formula": "HfC4H12N2", "face": "HfN(100)", "about": "Part of a network of reactions for the thermal atomic layer deposition of HfN on itself. The slab was cut from the crystal at rev-vdW-DF2's lattice (a = 4.529 Å), and is 6.9 Å thick, with its lowest 50% of atoms held and Hf and N outermost. In rev-vdW-DF2 it had the lowest surface energy of 6 endings with the film's own formula, of 6 low-index faces that aren't polar, each in its smallest cell. In rev-vdW-DF2's tests of this slab with Cl, CO and an adatom, a finer k-mesh than the energies' moved an energy of adsorption by up to 0.02 eV (1.1%), a wider cell (where the site was the same) by 0.01 eV (0.6%), and more held layers by 0.07 eV (3.0%), where the percentages are of those energies' mean size. Its low work function can bring the program's warning of density in the vacuum, but 7.5 Å more vacuum moved the energies of NH₃, NH₂ and Br by at most 0.001 eV (0.1% of their binding). Vibrations are taken on a rigid slab, so by the reduced mass the stretch of a bond to one of its N, other than H's, can be a quarter or more too low.", "method": "Plane-wave PAW DFT. rev-vdW-DF2 made the structures and vibrations, from starts that learned potentials proposed, and r²SCAN+rVV10, optB88-vdW and RPBE are single points on those structures. optB88-vdW is close kin to rev-vdW-DF2, so their agreement shows little, and RPBE has no dispersion, so it binds large fragments too weakly. A star marks what is adsorbed. Each fragment is alone in its cell on a clean face, where a film that grows is crowded and rough. Energies are electronic, with no zero-point energy unless they say so. The slab is Hf40N40, with its lowest 40 atoms held, in a cell of 1.03 nm² by 25 Å, with a dipole correction. Its k-mesh is 2×2 shifted for structures and 3×3 for energies, which are extrapolated from a Gaussian smearing of 0.2 eV. Each energy had a search for lower electronic states. rev-vdW-DF2's also tested for a magnet, and the other methods have spin only where it found one. Free molecules and solids were relaxed in rev-vdW-DF2 too, in cells and meshes of their own, and each method has one cutoff for them and the slab. Atoms count as bonded within 1.22 times the sum of their covalent radii plus 0.1 Å, and hollows of different stacking aren't told apart. Wavenumbers are with the slab held still, so by the reduced mass the stretch of a bond to one of its atoms is too low, by up to about half where that atom is much the lighter.", "search": "The learned potential PET-MAD relaxed 112 starts, which were made by docking it at random sites. It then tried 96 changes to the lowest. Another learned potential relaxed 144 more starts. DFT relaxed 3 of the proposed structures.", "known_errors": ["Against 9 binding energies of H, O and small molecules on Ru, Rh and Ir, derived from measurements, the mean absolute error was 0.33 eV (29% of the mean size) in rev-vdW-DF2, 0.49 (43%) in r²SCAN+rVV10, 0.33 (29%) in optB88-vdW and 0.29 (25%) in RPBE. In rev-vdW-DF2, all of them were too strong. RPBE's error is mostly that of NH₃ and two alkanes, which it binds too weakly or not at all. In rev-vdW-DF2, 7 differences between them of over 0.2 eV (0.61 on average) were 25% off, and 100% had the right sign. So rev-vdW-DF2 missed our pass mark (0.2 eV and 25%, with differences under 50% off and 85% right in sign). Trends between faces are barely tested. No measured case had a halogen, a precursor or a large ligand, or was on Mo or a compound.", "In all 26 whole reactions that were checked against tabulated enthalpies (of metal halides, carbonyls and RuO₄), all four methods put the way from the gaseous precursor to the film too far uphill, by a mean 1.6 to 1.9 eV a molecule (47% to 57% of the mean size). Their spread doesn't show this error, and how it's shared among the steps is unknown.", "A random 75 early fragments were searched again, about three times as hard and from another seed. In rev-vdW-DF2 that found a state over 0.1 eV lower (3% of a mean formation energy) in 6 of them, by at most 0.8 eV. The larger ones among them had had about 50 to 65 starts on PET-MAD, where later ones have 112."], "formation_energy_eV": {"reaction": "Hf(solid) + 4 CH4(g) + 2 NH3(g) → Hf(N(CH3)2)2* + 5 H2(g)", "rev-vdW-DF2": 1.3, "r²SCAN+rVV10": 1.37, "optB88-vdW": 0.92, "RPBE": 3.84, "range": "2.92 eV, 157% of their mean size (0.45 eV without RPBE)", "signs": "agree"}, "in_rev-vdW-DF2": {"bonded": "Hf to 4 Hf and 1 N; N to 1 Hf (×2)", "bonds_to_the_slab_Å": {"Hf1–N(s)": [2.06], "Hf1–Hf(s)": [3.09, 3.09, 3.11, 3.12], "N6–Hf(s)": [2.38], "N15–Hf(s)": [2.38]}, "own_bonds_Å": {"Hf1–N6": 2.22, "C2–N6": 1.47, "N6–C7": 1.47, "Hf1–N15": 2.22, "C11–N15": 1.47, "N15–C16": 1.47}, "bader_charge_e": -0.35, "bader_charges_e": {"Hf1": 1.15, "C2": 0.3, "N6": -1.23, "C7": 0.3, "C11": 0.3, "N15": -1.23, "C16": 0.3}, "work_function_eV": {"clean": 2.87, "with_it": 2.63}, "d_band_centre_of_the_bonded_atoms_when_clean_eV": 1.44, "largest_move_of_a_slab_atom_Å": 0.13, "wavenumbers_cm-1": "69 78 82 93 122 126 138 153 162 217 226 233 246 260 260 271 274 361 367 472 480 885 893 1023 1025 1062 1066 1094 1098 1112 1115 1198 1200 1364 1365 1389 1390 1410 1411 1424 1424 1436 1436 1447 1449 2786 2788 2805 2817 2875 2879 2881 2882 2986 2987 2991 2992", "structure_Å": "Hf1 0.00 0.00 2.02; C2 3.06 -0.23 2.95; H3 3.06 0.80 2.58; H4 4.04 -0.70 2.71; H5 2.99 -0.21 4.06; N6 1.96 -1.00 2.36; C7 1.96 -2.34 2.95; H8 1.10 -2.92 2.59; H9 2.89 -2.89 2.69; H10 1.92 -2.30 4.06; C11 -3.06 0.23 2.95; H12 -3.05 -0.80 2.58; H13 -4.04 0.70 2.71; H14 -2.99 0.20 4.06; N15 -1.96 1.00 2.36; C16 -1.96 2.34 2.95; H17 -1.92 2.30 4.06; H18 -2.90 2.89 2.69; H19 -1.10 2.93 2.59; Hf(s) 1.04 2.08 -0.05; Hf(s) 2.06 -1.04 -0.02; Hf(s) -2.07 1.04 -0.02; Hf(s) -1.04 -2.08 -0.05; N(s) 0.00 0.00 -0.04"}, "run_times": ["a search for a fragment's poses with the learned potential PET-MAD (99 atoms): 941 s on 16 vCPUs (AMD EPYC).", "relaxations with a learned potential, and not DFT (99 atoms): 24 s on one shared H100.", "rev-vdW-DF2 relaxation of a slab, 4 runs (80 to 99 atoms): 41 to 721 s each on 16 vCPUs (AMD EPYC, Intel Xeon).", "rev-vdW-DF2 single point on a slab, with a search for lower electronic states, 3 runs (80 to 99 atoms): 50 to 919 s each on 16 vCPUs (AMD EPYC, Intel Xeon).", "r²SCAN+rVV10 single point on a slab, with a search for lower electronic states, 2 runs (80 to 99 atoms): 185 to 508 s each on 16 vCPUs (AMD EPYC, Intel Xeon).", "optB88-vdW single point on a slab, with a search for lower electronic states, 2 runs (80 to 99 atoms): 68 to 156 s each on 16 vCPUs (AMD EPYC, Intel Xeon).", "RPBE single point on a slab, with a search for lower electronic states, 2 runs (80 to 99 atoms): 60 to 85 s each on 16 vCPUs (AMD EPYC).", "rev-vdW-DF2 force constants of an adsorbate by finite differences in the DFT code, 4 runs (99 atoms): 592 to 2,256 s each on 16 vCPUs (AMD EPYC, Intel Xeon)."]}